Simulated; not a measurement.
{"formula": "K2SrAcO4", "space_group": "P2/m", "property": "band gap", "method": {"name": "HSE06, without phonons or spin–orbit coupling", "program": "dft", "known_error": "We have no test on such magnets, and in our tests on 44 magnetic insulators of 3d metals HSE06 missed the measured gap by 0.7 eV on average."}, "notes": ["The least direct gap is taken within one spin.", "HSE06's band edges were sought on its k-mesh, at points where the ground state's bands lie at or near their edges, and where its own levels pointed to a narrower gap. So a place that symmetry doesn't fix is usually taken from those bands, and is only rough.", "HSE06 with spin–orbit coupling isn't set up here for magnets.", "Spin–orbit coupling, which is left out, may change this gap.", "Coordinates of k are in the reciprocal axes of the conventional cell.", "The remaining notes are on the crystal's structure and ground state.", "r²SCAN can give a metal moments that are too large, or that the real one lacks, and can choose the wrong order."], "caution": "The crystal's structure or ground state is in some doubt; see the notes after the results.", "values": {"band_gap_eV": 0.66, "gap_type": "indirect", "valence_top_at": "zone-boundary point k = (0.5, 0.5, −0.5)", "conduction_bottom_at": "zone-boundary point k = (0, 0.5, 0.5)", "least_direct_gap_eV": 0.76, "least_direct_gap_at": "near k = (0.2, 0.49, −0.26)", "band_gap_with_spin_orbit_eV": null, "sizes_of_the_largest_moments_within_atomic_spheres_μB": {"O": 0.45}}, "structure": {"cell": {"a": 6.426, "b": 3.817, "c": 6.577, "beta": 107.89}, "sites": [["K", "1a", 0, 0, 0], ["K", "1e", 0.5, 0.5, 0], ["Sr", "1f", 0, 0.5, 0.5], ["Ac", "1g", 0.5, 0, 0.5], ["O", "2m", 0.2481, 0, 0.7035], ["O", "2n", 0.27, 0.5, 0.2958]], "relaxed_in": "r²SCAN", "starting_structure": "a calculated one from the Alexandria database"}, "ground_state": {"method": "r²SCAN", "program": "dft", "energy_above_hull_meV_per_atom": 70, "band_gap_eV": 0.0, "band_gap_with_spin_orbit_eV": 0.0, "magnetic_order": "ferromagnetic", "kind_of_order_is_decided_in_this_method": false}, "notes_on_the_results": {"notes": ["Both edges belong to the minority spin.", "The structure was relaxed as a metal's, since r²SCAN leaves it no gap.", "The remaining notes are on the crystal's structure and ground state.", "The magnetic order is undecided, since the lowest states are too close to rank with confidence.", "The crystal's carriers and moments are those of holes in its anions' p bands. A functional without exact exchange spreads such holes too far, and so can a hybrid on the same symmetric structure. A real crystal would probably trap them, on single anions or in bonds between two, and not be a magnetic metal."]}, "run_times": {"this_property": ["HSE06 single point with band energies, 2 runs (8 atoms, 96 k-points, bands at 14 k-points, spin-polarised): 66 to 77 s each on 16 vCPUs (Intel Xeon)."]}}